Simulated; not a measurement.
{"formula": "RbKThBr6", "space_group": "P-31c", "property": "relaxed structure and formation energy", "method": {"name": "r²SCAN+rVV10", "program": "our DFT code"}, "notes": ["A learned potential took the relaxation's first steps, and DFT finished it. No distortion of lower symmetry was looked for, except any that an order of spins or orbitals brings, so the crystal may be unstable against one.", "The values with spin–orbit coupling rest on a further run, with no atom moved. All the others leave it out. In our tests on ThN and ThTe, the coupling raised the formation energy by 0.01 eV per atom in our DFT code, but by 0.06 and 0.03 in VASP.", "The hull is built from a list of measured and predicted phases of these elements, in the same method. Most of those were relaxed by a learned potential and then loosely by DFT, which in a few left the potential's cell as it was.", "In our tests the cohesive energies of Th to Cm missed by up to 1 eV per atom.", "The formation energy is relative to bcc Rb, bcc K, fcc Th and solid Br₂.", "Our list of phases has no other structure of this formula, so none was compared.", "Thorium has no stable isotope, so this crystal is radioactive.", "The gap of a halide in r²SCAN+rVV10 is typically 25 to 35% too narrow, by our tests.", "With spin–orbit coupling a gap in r²SCAN+rVV10 is usually too narrow, so it needn't be nearer the real one than the gap without."], "values": {"formation_energy_eV_per_atom": -1.974, "energy_above_hull_meV_per_atom": 46, "cohesive_energy_eV_per_atom": 3.86, "band_gap_eV": 4.5, "gap_is_direct": true, "least_direct_gap_eV": 4.5, "density_g_per_cm3": 3.74, "volume_Å3_per_atom": 41.22, "magnetic_order": "none", "formation_energy_with_spin_orbit_eV_per_atom": -1.972, "band_gap_with_spin_orbit_eV": 4.38, "least_direct_gap_with_spin_orbit_eV": 4.38, "dimensions_of_bonding": 3, "is_polar": false, "nearest_neighbours_Å": {"Th–Br": 2.84, "K–Br": 3.26, "Rb–Br": 3.39}, "neighbours": {"Rb": "6 Br at 3.39 Å [RbBr₆ octahedron, angles 82 to 98°]", "K": "6 Br at 3.26 Å [KBr₆ octahedron, angles 74 to 97°]", "Th": "6 Br at 2.84 Å [ThBr₆ octahedron]", "Br": "1 Th at 2.84 Å, 1 K at 3.26 Å and 1 Rb at 3.39 Å"}, "lowest_mixture_of_other_formulas": [{"formula": "K2ThBr6", "space_group": "P2_1/c", "share_of_atoms": 0.5, "formation_energy_eV_per_atom": -1.998, "structure_is_from": "Alexandria"}, {"formula": "Rb2ThBr6", "space_group": "C2/c", "share_of_atoms": 0.5, "formation_energy_eV_per_atom": -2.041, "structure_is_from": "our own calculations"}], "energy_above_that_mixture_meV_per_atom": 46}, "structure": {"cell": {"a": 8.076, "c": 13.134}, "sites": [["Rb", "2b", 0, 0, 0], ["K", "2c", "1/3", "2/3", 0.25], ["Th", "2d", "2/3", "1/3", 0.25], ["Br", "12i", 0.0385, 0.384, 0.6261]], "relaxed_in": "r²SCAN+rVV10", "before_relaxation": {"source": "a calculated one from the Alexandria database", "space_group": "P-31c", "cell": {"a": 8.218, "c": 13.996}, "sites": [["Rb", "2b", 0, 0, 0], ["K", "2c", "1/3", "2/3", 0.25], ["Th", "2d", "2/3", "1/3", 0.25], ["Br", "12i", 0.0443, 0.3856, 0.6331]]}}, "notes_on_the_results": {"notes": ["No moments survive from a start with parallel spins.", "The band gap is direct, at a point near k = (0.67, −0.33, 0.33). The conduction bands are as low at M, to within 0.01 eV. Here k is in the reciprocal axes of the conventional cell."], "on_the_method": {"known_error": "On compounds with a large volume per atom in our tests, it missed measured formation enthalpies by 0.06 eV per atom and volumes by 1.7% on average. Its competing phases and elements may have used any of our builds. Put on one zero, their energies agreed within 0.13 meV per atom in nine of ten, but about one magnetic run in fifty ended in another state."}}, "run_times": {"relaxation_and_ground_state": ["The learned potential PET-MAD, first guess at the structure, which DFT may not use (18 atoms): 10 s on 4 vCPUs (AMD EPYC).", "Our DFT code, r²SCAN+rVV10 single point, 2 runs (18 atoms): 22 s (12 k-points) and 42 s (18 k-points, spin-polarised) on 4 vCPUs (Intel Xeon).", "Our DFT code, r²SCAN+rVV10 relaxation, 2 runs (18 atoms): 11 s (75 k-points, 2 steps) and 18 s (18 k-points, 7 steps) on 16 vCPUs (Intel Xeon).", "Our DFT code, r²SCAN+rVV10 single point with band energies, 2 runs (18 atoms, 18 k-points): 14 s (bands at 34 k-points) and 14 s (bands at 23 k-points) on 16 vCPUs (Intel Xeon).", "Our DFT code, r²SCAN+rVV10+SOC single point with band energies, 2 runs (18 atoms, 12 k-points): 21 s (bands at 9 k-points) and 28 s (with a search for the band edges over many further k-points) on 16 vCPUs (Intel Xeon).", "Together these used 33 vCPU-minutes."]}}